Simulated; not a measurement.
{"material": "amorphous SiO₂/largely crystalline HfO₂ with an oxide layer of 75% Ti and 25% Be", "family": "dipole layers between amorphous silica and largely crystalline hafnia", "design": {"dopant": "Ti", "codopant": "Be", "share": 25}, "added_cations_1e14_per_cm2": {"Be": 1.81, "Ti": 5.44}, "method": "Learned potentials made this structure. NEP89 quenched the two films, and PET-MAD relaxed them, and then, with every mass set to 25 u, melted the middle of the stack at 5000 K, held it at 3200 K for 4.5 ps, cooled it to 1400 K in 9 ps and then to 100 K, and relaxed it. r²SCAN at 500 eV (PAW, Γ point, dipole correction) then relaxed it for up to 12 steps, towards 0.12 eV/Å. Atoms tagged 0 stayed where the potentials put them, and those tagged 2 moved as one body. The undoped stacks' and crystalline oxides' values were calculated beforehand in the DFT code, with the same PAW files. A threshold shift is the vacuum step of a blank, which is the same stack with a layer of HfO₂, less this stack's.", "check_against_measurements": "This method missed its check: for six elements, differences between mean shifts were 0.32 V off, where 0.25 was allowed and predicting no change gives 0.44. That supports a large change's direction, and not its size. The other quantities are unchecked. No measured shift was compared for Be. Measured with Ti alone, in other stacks: about +0.25 V for 1 nm of its oxide (Maeng et al., Applied Physics Letters 96, 082905, 2010).", "limits": "There is no silicon channel, gate metal or fixed charge, and the layer was put at the interface by hand. The potentials have no explicit long-range electrostatics. PET-MAD's energies favour large dipoles more than r²SCAN's do, so it probably exaggerates differences between layers. The slab's free faces can set its gap. The melt's height is fixed by an assumed volume for each oxide, which the added thickness mostly repeats.", "note": "This is one small glass. Its step scatters from glass to glass by 0.6 to 1.2 V, depending on the layer, so only the mean of many is a prediction. A state's shares are as the DFT code divides it among the atoms, and another division would give other shares.", "zero_of_the_shifts": "The blank only adds HfO₂ to HfO₂, which should shift nothing, yet its vacuum step lies 0.26 ± 0.05 V from that of the stack with no layer, for an unknown cause. So the zero of these shifts is unsure by about that much, and those from the blank were mostly more negative than the measured ones. This layer's mean shift is negative from the blank and positive from the stack with no layer, so the calculation doesn't show which way it moves a threshold.", "threshold_shift_of_all_cells_V": {"mean": -0.066, "standard_error": 0.066, "cells": 126, "mean_from_the_stack_with_no_layer": 0.199}, "r2SCAN": {"vacuum_step_hafnia_less_silica_eV": -1.339, "slab_gap_eV": 3.082, "highest_filled_state_shares": {"O": 0.94, "Si": 0.0, "Hf": 0.03, "Be": 0.01, "Ti": 0.01}, "lowest_empty_state_shares": {"O": 0.21, "Si": 0.0, "Hf": 0.03, "Be": 0.0, "Ti": 0.75}, "threshold_shift_V": 0.168, "largest_force_left_eV_per_angstrom": 0.078, "dopants": {"Be": {"effective_coordination_number": 2.95, "oxygen_bond_angstrom": 1.531, "share_of_its_oxygens_on_Si": 0.5, "share_of_its_oxygens_on_Hf": 0.17}, "Ti": {"effective_coordination_number": 4.14, "oxygen_bond_angstrom": 1.869, "share_of_its_oxygens_on_Si": 0.14, "share_of_its_oxygens_on_Hf": 0.76}}, "Si_O_Si_bridges": 45, "oxygens_on_one_Si": 6, "O_O_bonds": 0}, "structure_from_the_learned_potentials": {"cell_angstrom": [10.5, 10.5, 29.0], "elements": "O O O O O Si Si O O O O O O O Si O O Si O O O Si Si Si Si O O Si O O O Si O Si O O O O O O O Si O O O Si O Si O O Si Si O O Si O Si O O Si Si O O O Si O Si O O Si O Si Hf Hf Hf Hf Hf O O O O Hf O O Hf O Hf Hf Hf O O O O Hf O Hf O O O O O O O O O O O O O O O Hf Hf O Hf O Hf O O O Hf O Hf O O O O Hf O Hf O Hf Hf Hf O O O O O O O O O Hf O O O O O Be Be Ti O Ti Ti Ti O Ti O O Ti O O O O O", "tags": "1110111100111110000111101000101100000110110110000100000100101100011000012121212121222121221112221112222122112112122122121111221111112122122122111111111111111111111111", "positions_angstrom": [[2.35, 8.168, 12.871], [2.331, 7.346, 10.437], [2.695, 5.618, 12.463], [6.349, 4.383, 5.957], [7.047, 9.01, 9.462], [3.054, 7.058, 11.868], [1.968, 4.193, 12.719], [4.635, 7.322, 11.648], [3.03, 7.819, 6.309], [0.044, 4.913, 8.688], [10.344, 0.342, 10.108], [6.18, 5.244, 11.853], [8.402, 10.094, 11.709], [4.98, 2.95, 10.525], [2.076, 9.723, 12.398], [4.617, 9.996, 6.478], [5.6, 1.878, 5.963], [1.66, 4.864, 8.744], [2.139, 3.711, 7.712], [0.229, 8.079, 14.939], [7.295, 7.684, 11.685], [3.456, 10.292, 14.938], [2.458, 8.753, 9.622], [7.954, 4.515, 6.221], [6.079, 6.659, 11.201], [3.749, 8.804, 8.658], [10.024, 2.492, 7.643], [2.183, 3.877, 6.091], [3.24, 1.848, 9.421], [4.959, 3.397, 8.037], [6.951, 4.771, 16.834], [9.566, 3.396, 11.768], [3.728, 3.622, 5.661], [8.817, 10.15, 6.358], [9.662, 0.844, 5.626], [1.021, 2.878, 5.495], [1.15, 9.013, 8.656], [0.499, 10.076, 12.529], [6.261, 6.571, 9.565], [2.187, 6.271, 8.149], [0.471, 4.164, 12.102], [3.309, 3.045, 10.568], [5.723, 0.973, 8.436], [9.461, 8.414, 10.081], [2.558, 9.851, 10.846], [6.803, 7.678, 8.508], [1.872, 5.429, 5.682], [10.202, 9.527, 9.14], [5.679, 7.827, 7.339], [2.923, 0.143, 13.44], [5.149, 3.364, 6.409], [10.038, 2.383, 6.015], [9.385, 9.998, 7.859], [8.171, 4.303, 7.837], [5.798, 0.552, 6.854], [2.478, 4.383, 10.062], [9.48, 3.697, 8.585], [8.848, 3.365, 5.475], [9.742, 1.839, 12.265], [4.233, 8.568, 7.144], [8.016, 8.808, 10.778], [9.231, 3.307, 10.153], [7.244, 10.468, 6.474], [8.555, 5.945, 5.705], [9.135, 7.288, 6.424], [2.78, 2.925, 12.076], [4.839, 2.173, 9.075], [8.223, 7.359, 7.783], [0.26, 7.228, 6.602], [1.817, 6.752, 6.637], [8.934, 8.699, 5.623], [9.858, 0.352, 11.66], [0.94, 1.314, 23.089], [5.426, 4.919, 19.531], [3.534, 3.064, 22.004], [10.358, 8.311, 19.286], [8.782, 6.564, 21.98], [7.366, 4.808, 19.083], [2.418, 4.813, 21.708], [6.406, 6.798, 19.624], [7.663, 4.815, 21.696], [9.849, 1.866, 15.904], [4.905, 3.068, 23.477], [7.347, 10.058, 23.514], [6.199, 1.312, 23.1], [9.132, 9.973, 19.902], [3.535, 6.566, 22.001], [7.684, 3.073, 18.101], [8.78, 10.064, 21.98], [2.091, 3.062, 23.525], [1.772, 4.654, 17.935], [3.746, 10.007, 19.815], [2.125, 6.249, 15.997], [6.2, 4.814, 23.097], [10.149, 3.064, 23.456], [0.944, 4.811, 23.09], [9.445, 0.029, 15.418], [3.417, 1.344, 17.982], [1.117, 6.577, 19.435], [4.944, 1.32, 21.518], [4.945, 8.314, 21.517], [7.348, 6.564, 23.511], [2.09, 6.564, 23.517], [1.073, 2.742, 19.454], [7.664, 8.313, 21.693], [10.192, 1.317, 21.499], [9.071, 3.01, 19.843], [6.255, 2.9, 19.694], [10.192, 8.318, 21.501], [10.144, 4.064, 15.1], [4.551, 3.243, 15.745], [6.201, 8.311, 23.095], [7.877, 6.456, 18.024], [7.348, 3.065, 23.513], [0.943, 8.315, 23.088], [3.828, 6.535, 19.867], [3.533, 10.067, 22.0], [4.904, 10.067, 23.472], [8.51, 6.474, 15.831], [2.089, 10.065, 23.521], [2.659, 9.935, 18.038], [9.154, 6.603, 19.746], [5.176, 1.279, 19.284], [6.42, 7.858, 17.388], [10.15, 6.565, 23.455], [4.904, 6.566, 23.477], [3.712, 3.258, 19.737], [5.339, 8.436, 19.333], [1.225, 2.599, 16.588], [2.745, 6.504, 18.149], [6.721, 4.62, 14.386], [0.001, 4.79, 19.357], [8.781, 3.065, 21.981], [10.124, 1.17, 19.481], [2.416, 1.316, 21.706], [10.192, 4.812, 21.503], [5.078, 6.488, 15.236], [2.419, 8.318, 21.707], [4.942, 4.819, 21.518], [1.013, 10.195, 19.094], [10.148, 10.07, 23.454], [7.663, 1.313, 21.702], [1.448, 8.201, 17.538], [8.893, 8.614, 15.675], [9.442, 4.751, 17.722], [3.795, 8.678, 15.027], [9.233, 1.56, 17.756], [8.458, 4.074, 12.683], [7.031, 8.7, 14.916], [7.03, 4.568, 12.842], [5.127, 1.868, 16.212], [2.486, 2.942, 18.403], [6.069, 1.864, 17.474], [5.552, 8.11, 15.747], [1.248, 4.339, 15.845], [8.27, 4.698, 15.329], [9.153, 8.241, 17.675], [1.818, 8.029, 15.626], [6.279, 10.152, 19.292], [4.458, 5.221, 17.712], [5.334, 4.796, 15.911], [2.104, 3.992, 14.318], [2.171, 10.17, 15.99], [4.702, 0.573, 15.506], [8.146, 2.848, 15.944], [3.933, 8.316, 17.784]]}, "structure_after_r2SCAN": {"cell_angstrom": [10.5, 10.5, 29.0], "elements": "O O O O O Si Si O O O O O O O Si O O Si O O O Si Si Si Si O O Si O O O Si O Si O O O O O O O Si O O O Si O Si O O Si Si O O Si O Si O O Si Si O O O Si O Si O O Si O Si Hf Hf Hf Hf Hf O O O O Hf O O Hf O Hf Hf Hf O O O O Hf O Hf O O O O O O O O O O O O O O O Hf Hf O Hf O Hf O O O Hf O Hf O O O O Hf O Hf O Hf Hf Hf O O O O O O O O O Hf O O O O O Be Be Ti O Ti Ti Ti O Ti O O Ti O O O O O", "tags": "1110111100111110000111101000101100000110110110000100000100101100011000012121212121222121221112221112222122112112122122121111221111112122122122111111111111111111111111", "positions_angstrom": [[2.182, 8.011, 12.776], [2.34, 7.268, 10.383], [2.687, 5.496, 12.453], [6.349, 4.383, 5.957], [7.039, 9.014, 9.446], [3.008, 6.943, 11.833], [1.921, 4.085, 12.692], [4.594, 7.24, 11.659], [3.03, 7.819, 6.309], [0.044, 4.913, 8.688], [10.335, 0.344, 10.104], [6.195, 5.2, 11.784], [8.367, 10.091, 11.686], [4.928, 2.913, 10.524], [2.003, 9.59, 12.384], [4.617, 9.996, 6.478], [5.6, 1.878, 5.963], [1.66, 4.864, 8.744], [2.139, 3.711, 7.712], [0.091, 7.613, 14.856], [7.265, 7.667, 11.657], [3.369, 9.805, 14.914], [2.452, 8.702, 9.611], [7.954, 4.515, 6.221], [6.054, 6.633, 11.182], [3.749, 8.804, 8.658], [10.024, 2.492, 7.643], [2.183, 3.877, 6.091], [3.216, 1.816, 9.359], [4.959, 3.397, 8.037], [6.872, 4.242, 16.657], [9.531, 3.364, 11.777], [3.728, 3.622, 5.661], [8.817, 10.15, 6.358], [9.662, 0.844, 5.626], [1.021, 2.878, 5.495], [1.15, 9.013, 8.656], [0.452, 10.04, 12.531], [6.232, 6.572, 9.548], [2.187, 6.271, 8.149], [0.417, 4.156, 12.089], [3.26, 2.987, 10.53], [5.723, 0.973, 8.436], [9.454, 8.415, 10.084], [2.522, 9.776, 10.854], [6.803, 7.678, 8.508], [1.872, 5.429, 5.682], [10.202, 9.527, 9.14], [5.679, 7.827, 7.339], [2.897, -0.109, 13.474], [5.149, 3.364, 6.409], [10.038, 2.383, 6.015], [9.385, 9.998, 7.859], [8.171, 4.303, 7.837], [5.798, 0.552, 6.854], [2.472, 4.358, 10.053], [9.48, 3.697, 8.585], [8.848, 3.365, 5.475], [9.714, 1.808, 12.266], [4.233, 8.568, 7.144], [7.996, 8.796, 10.764], [9.197, 3.308, 10.16], [7.244, 10.468, 6.474], [8.555, 5.945, 5.705], [9.135, 7.288, 6.424], [2.667, 2.798, 12.002], [4.819, 2.161, 9.058], [8.223, 7.359, 7.783], [0.26, 7.228, 6.602], [1.817, 6.752, 6.637], [8.934, 8.699, 5.623], [9.832, 0.325, 11.646], [0.862, 0.787, 22.967], [5.336, 4.383, 19.409], [3.457, 2.537, 21.882], [10.264, 7.796, 19.162], [8.705, 6.037, 21.858], [7.272, 4.274, 18.928], [2.34, 4.286, 21.586], [6.329, 6.256, 19.504], [7.585, 4.288, 21.574], [9.759, 1.363, 15.734], [4.828, 2.541, 23.355], [7.27, 9.531, 23.392], [6.122, 0.786, 22.978], [9.04, 9.456, 19.766], [3.458, 6.039, 21.879], [7.611, 2.558, 17.948], [8.703, 9.537, 21.858], [2.014, 2.535, 23.403], [1.665, 4.15, 17.84], [3.668, 9.47, 19.707], [1.964, 5.805, 15.952], [6.122, 4.287, 22.975], [10.072, 2.537, 23.334], [0.866, 4.284, 22.969], [9.282, -0.484, 15.331], [3.339, 0.84, 17.888], [1.037, 6.06, 19.333], [4.867, 0.793, 21.396], [4.867, 7.787, 21.395], [7.271, 6.037, 23.39], [2.013, 6.037, 23.395], [0.996, 2.212, 19.306], [7.586, 7.786, 21.571], [10.114, 0.79, 21.377], [8.985, 2.494, 19.717], [6.175, 2.377, 19.581], [10.115, 7.791, 21.379], [10.05, 3.588, 14.949], [4.479, 2.657, 15.668], [6.124, 7.784, 22.974], [7.791, 5.92, 17.892], [7.27, 2.538, 23.392], [0.866, 7.788, 22.966], [3.758, 6.032, 19.743], [3.455, 9.54, 21.878], [4.826, 9.54, 23.35], [8.391, 5.936, 15.643], [2.011, 9.538, 23.399], [2.573, 9.435, 17.97], [9.072, 6.071, 19.619], [5.106, 0.753, 19.179], [6.352, 7.364, 17.295], [10.073, 6.038, 23.333], [4.826, 6.039, 23.355], [3.623, 2.738, 19.642], [5.258, 7.892, 19.213], [1.139, 2.127, 16.411], [2.646, 5.998, 18.046], [6.486, 4.118, 14.23], [-0.082, 4.272, 19.238], [8.703, 2.538, 21.859], [10.032, 0.655, 19.357], [2.339, 0.789, 21.584], [10.114, 4.285, 21.381], [4.898, 5.992, 15.236], [2.341, 7.791, 21.585], [4.865, 4.292, 21.396], [0.923, 9.696, 19.014], [10.07, 9.543, 23.332], [7.586, 0.786, 21.58], [1.351, 7.728, 17.492], [8.731, 8.097, 15.57], [9.381, 4.263, 17.598], [3.622, 8.177, 14.89], [9.204, 1.108, 17.603], [8.402, 3.997, 12.74], [6.859, 8.164, 14.82], [6.902, 4.379, 12.756], [5.08, 1.301, 16.146], [2.425, 2.447, 18.28], [6.035, 1.317, 17.376], [5.39, 7.624, 15.704], [1.105, 3.892, 15.774], [8.154, 4.186, 15.075], [9.069, 7.687, 17.54], [1.675, 7.573, 15.558], [6.188, 9.618, 19.204], [4.351, 4.653, 17.609], [5.231, 4.248, 15.779], [2.057, 3.762, 14.263], [2.061, 9.689, 15.934], [4.664, -0.068, 15.572], [8.059, 2.352, 15.741], [3.854, 7.808, 17.64]]}, "run_times": ["melt and quench of 2 cells with the learned potential PET-MAD, 64 runs (166 atoms): 2,324 to 5,666 s each on 4 vCPUs (AMD EPYC, Intel Xeon).", "r²SCAN relaxation, 128 runs (166 atoms): 115 to 806 s each on 16 vCPUs (AMD EPYC, Intel Xeon).", "HSE06 single point, 4 runs (166 atoms): 637 to 804 s each on 16 vCPUs (AMD EPYC, Intel Xeon)."]}